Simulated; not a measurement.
{"step": "SiCl2N(CH3)2* → SiClN(CH3)2* + Cl*", "face": "IrSi(011)", "about": "Part of a network of reactions for the thermal atomic layer deposition of IrSi on itself. The slab was cut from the crystal at rev-vdW-DF2's lattice (a = 5.556, b = 3.295, c = 6.265 Å), and is 7.4 Å thick, with its lowest 50% of atoms held and Si outermost. In rev-vdW-DF2 it had the lowest surface energy, by only 1 to 3%, of 38 endings of 9 low-index faces that aren't polar, each in its smallest cell, at chemical potentials midway between those of the film's equilibria with its two neighbouring solids. In rev-vdW-DF2's tests of this slab with Cl, CO and an adatom, a finer k-mesh than the energies' moved an energy of adsorption by up to 0.03 eV (1.6%), and more held layers by 0.07 eV (4.1%), where the percentages are of those energies' mean size.", "method": "Plane-wave PAW DFT in our DFT code. rev-vdW-DF2 made the structures and vibrations, from starts that learned potentials proposed, and r²SCAN+rVV10, optB88-vdW and RPBE are single points on those structures. optB88-vdW is close kin to rev-vdW-DF2, so their agreement shows little, and RPBE has no dispersion, so it binds large fragments too weakly. A star marks what is adsorbed. Each fragment is alone in its cell on a clean face, where a film that grows is crowded and rough. Energies are electronic, with no zero-point energy unless they say so. The slab is Ir48Si48, with its lowest 48 atoms held, in a cell of 1.57 nm² by 25 Å, with a dipole correction. Its k-mesh is 2×2 shifted for structures and 2×2 shifted for energies, which are extrapolated from a Gaussian smearing of 0.2 eV. Each energy had a search for lower electronic states. rev-vdW-DF2's also tested for a magnet, and the other methods have spin only where it found one. Wavenumbers are with the slab held still, so by the reduced mass the stretch of a bond to one of its atoms is too low, by up to about half where that atom is much the lighter. Reactants and products are each at their lowest found, and apart, from runs that aren't among those timed here. Atoms count as bonded within 1.22 times the sum of their covalent radii plus 0.1 Å, and hollows of different stacking aren't told apart.", "search": "The learned potential PET-MAD began 18 scans and 40 guesses with the bonds half made, and refined the lowest, which it also tried at 24 other places. Another learned potential climbed from 32 copies of the lowest tops. DFT tried 3 of the lowest paths, and a lower one may exist. Moves between sites and conformers are taken to be faster than the step. One calculator jumped between all these structures, which is the likely cause of any warning on its trajectory's energy.", "known_errors": ["Against 15 barriers of small molecules on Ru, Rh, Ir and NiAl, derived from measurements (three are those of functionals that match molecular beams, one of them RPBE), the mean absolute error was 0.41 eV (46% of the mean size) in rev-vdW-DF2, 0.50 (55%) in r²SCAN+rVV10, 0.35 (39%) in optB88-vdW and 0.16 (18%) in RPBE. On average rev-vdW-DF2 put the 7 from the gas 0.56 eV (77%) too low, the 5 splittings on the surface 0.29 eV (31%) too low and the 3 recombinations 0.28 eV (22%) too high. In rev-vdW-DF2, 29 differences between them of over 0.2 eV (0.87 on average) were 58% off, and 86% had the right sign. So rev-vdW-DF2 missed our pass mark (0.2 eV and 25%, with differences under 50% off and 85% right in sign). RPBE met it. Trends between faces are barely tested. No measured case had a halogen, a precursor or a large ligand, or was on Mo or a silicide.", "A random 162 steps were searched again on PET-MAD alone, about three times as hard and from another seed. In rev-vdW-DF2 its top was over 0.1 eV lower (about 14% of a typical barrier) in 24, and that much higher in 11. Only 10 of the lower ones were converged saddles that lead to the products, and those were at most 0.5 eV lower.", "As a test of the program alone, VASP made r²SCAN+rVV10 single points on the same structures for 1099 steps of smaller fragments without spin. Its barriers differed from our DFT code's by a mean 0.004 eV (0.6% of their mean size), and by at most 0.03."], "outcome": "The top is a saddle that was converged on DFT's forces, with a negative curvature along its mode. DFT relaxations from its two sides gave the structures before and after it. Those could stop at 0.05 eV/Å, so either may be a shelf and no true minimum.", "top_above_the_reactants_eV": {"rev-vdW-DF2": 0.28, "r²SCAN+rVV10": 0.32, "optB88-vdW": 0.34, "RPBE": 0.36, "range": "0.08 eV, 25% of their mean size (0.06 eV without RPBE)"}, "reaction_energy_eV": {"rev-vdW-DF2": -0.51, "r²SCAN+rVV10": -0.55, "optB88-vdW": -0.47, "RPBE": -0.63, "range": "0.16 eV, 30% of their mean size (0.08 eV without RPBE)", "signs": "agree"}, "rates": {"about": "By transition-state theory, at kT/h over the highest in free energy of the top and the two sides, with no tunnelling, diffusion or count of equivalent paths. Where two fragments meet, a constant is per site, and is to be multiplied by both coverages. The adsorbate's atoms vibrate harmonically on a rigid slab, with imaginary modes and those under 50 cm⁻¹ raised to that, which understates the entropy of what is loosely bound.", "°C": [200, 300, 400], "forward": {"rev-vdW-DF2_zero_point_change_to_the_top_eV": -0.03, "rev-vdW-DF2_prefactor_over_the_top_at_300_°C_per_s": "4.6e+12", "log10_rate_constant_per_s": {"rev-vdW-DF2": [10.0, 10.5, 10.8], "r²SCAN+rVV10": [9.5, 10.1, 10.5], "optB88-vdW": [9.3, 9.9, 10.3], "RPBE": [9.1, 9.8, 10.2], "range": [0.9, 0.7, 0.6], "range_without_RPBE": [0.7, 0.6, 0.5]}}, "backward": {"rev-vdW-DF2_zero_point_change_to_the_top_eV": -0.01, "rev-vdW-DF2_prefactor_over_the_top_at_300_°C_per_s": "2.7e+12", "log10_rate_constant_per_s": {"rev-vdW-DF2": [4.1, 5.6, 6.6], "r²SCAN+rVV10": [3.3, 4.9, 6.0], "optB88-vdW": [3.8, 5.4, 6.4], "RPBE": [2.0, 3.8, 5.1], "range": [2.1, 1.8, 1.5], "range_without_RPBE": [0.8, 0.7, 0.6]}}}, "in_rev-vdW-DF2": {"apart": {"SiCl2N(CH3)2*": "N to 1 Si; Si to 1 Ir and 1 Si", "SiClN(CH3)2*": "N to 1 Si; Si to 2 Ir and 1 Si", "Cl*": "Cl to 1 Si"}, "along_the_path": {"before": {"eV_against_the_top_on_the_structures_mesh": -0.28, "parting_Si10–Cl12_Å": 2.11, "bonded": "N to 1 Si; Si to 1 Ir and 1 Si"}, "top": {"eV_against_the_top_on_the_structures_mesh": 0.0, "parting_Si10–Cl12_Å": 2.52, "bonded": "N to 1 Si; Si to 2 Ir and 1 Si; Cl to 1 Si"}, "after": {"eV_against_the_top_on_the_structures_mesh": -0.83, "parting_Si10–Cl12_Å": 4.03, "bonded": "N to 1 Si; Si to 2 Ir and 1 Si; Cl to 1 Si"}}, "at_the_top": {"bonds_to_the_slab_Å": {"N5–Si(s)": [1.98], "Si10–Ir(s)": [2.27, 2.88], "Si10–Si(s)": [2.78], "Cl12–Si(s)": [2.3]}, "own_bonds_Å": {"C1–N5": 1.49, "N5–C6": 1.49, "N5–Si10": 1.89, "Si10–Cl11": 2.08, "Si10–Cl12": 2.52}, "bader_charge_e": -0.1, "bader_charges_e": {"C1": 0.28, "N5": -1.5, "C6": 0.26, "Si10": 2.04, "Cl11": -0.72, "Cl12": -0.68}, "work_function_eV": {"clean": 4.95, "with_it": 4.39}, "d_band_centre_of_the_bonded_atoms_when_clean_eV": -2.11, "largest_move_of_a_slab_atom_Å": 0.15, "wavenumbers_cm-1": "129i 49 74 85 121 151 184 197 221 233 254 260 300 311 375 477 532 570 870 993 1074 1090 1147 1204 1385 1412 1421 1426 1443 1444 2930 2943 3009 3015 3016 3046", "structure_Å": "C1 0.00 0.00 2.86; H2 1.01 0.10 2.44; H3 -0.23 -1.07 2.99; H4 -0.05 0.52 3.82; N5 -1.01 0.57 1.91; C6 -2.37 0.23 2.42; H7 -3.14 0.68 1.78; H8 -2.50 -0.86 2.40; H9 -2.48 0.60 3.45; Si10 -0.91 2.38 1.38; Cl11 -1.71 3.43 2.99; Cl12 1.40 2.77 2.29; Si(s) -0.63 -0.06 0.08; Ir(s) -0.35 2.24 -0.81; Ir(s) -2.94 3.26 -0.46; Si(s) 1.96 2.57 0.07"}}, "run_times": ["a search for a fragment's poses with the learned potential PET-MAD (108 atoms): 620 s on 16 vCPUs (Intel Xeon).", "a search for a step's saddles with the learned potential PET-MAD (108 atoms): 662 s on 16 vCPUs (AMD EPYC).", "rev-vdW-DF2 search for a saddle and its ends in our DFT code, with the learned potential PET-MAD choosing the steps (108 atoms): 885 s on 16 vCPUs (AMD EPYC).", "rev-vdW-DF2 relaxation of a slab in our DFT code (96 atoms): 55 s on 16 vCPUs (AMD EPYC).", "rev-vdW-DF2 single point on a slab in our DFT code, with a search for lower electronic states, 3 runs (96 to 108 atoms): 29 to 279 s each on 16 vCPUs (AMD EPYC).", "r²SCAN+rVV10 single point on a slab in our DFT code, with a search for lower electronic states, 2 runs (96 to 108 atoms): 116 to 158 s each on 16 vCPUs (AMD EPYC).", "optB88-vdW single point on a slab in our DFT code, with a search for lower electronic states, 2 runs (96 to 108 atoms): 31 to 219 s each on 16 vCPUs (AMD EPYC, Intel Xeon).", "RPBE single point on a slab in our DFT code, with a search for lower electronic states, 2 runs (96 to 108 atoms): 21 to 50 s each on 16 vCPUs (AMD EPYC, Intel Xeon).", "searches for saddles and their ends with a learned potential, and not DFT (108 atoms): 29 s on one shared H100.", "rev-vdW-DF2 force constants of an adsorbate by finite differences in our DFT code, 2 runs (108 atoms): 885 to 2,824 s each on 16 vCPUs (AMD EPYC, Intel Xeon)."]}